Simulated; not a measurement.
{"formula": "CaMnF5", "space_group": "C2/c", "property": "magnetic ground state among collinear orders", "method": {"name": "r²SCAN+U (U = 1.7 eV on Mn)", "program": "dft", "known_error": "On oxides and halides with a U in our tests, it told rightly whether a magnet has a net moment or is an antiferromagnet in 158 of 184, missed measured ordered moments by 0.3 μB on average, and gave an order to 10 of 11 that really have none. Its competing phases and elements may have used one too. Put on one zero, their energies agreed within 0.13 meV per atom in nine of ten, but about one magnetic run in fifty ended in another state."}, "notes": ["The moments are spins alone, and a site's is that within a sphere whose radius is about 0.4 of its atom's shortest bond.", "In our tests on five chlorides and bromides, the gap in r²SCAN with a U was up to 1.5 eV too narrow. We have tested no fluoride, whose gap may be several eV too narrow."], "caution": "Some of these results are doubtful; see the notes after them.", "values": {"magnetic_order": "antiferromagnetic", "kind_of_order_is_decided_in_this_method": true, "net_moment_μB_per_formula_unit": 0.0, "site_moments_μB": {"Mn": [3.25, -3.25]}, "list_of_orders": [{"order": "the ground state's order (spins opposed in all of the Mn–Mn pairs at 3.92 Å, half at 5.52 Å and none at 6.41 Å)", "energy_meV_per_magnetic_atom": -18.7}, {"order": "spins opposed in all of the Mn–Mn pairs at 3.92 Å, half at 5.52 Å and all at 6.41 Å", "energy_meV_per_magnetic_atom": -18.4}, {"order": "spins opposed in half of the Mn–Mn pairs at 3.92 Å, half at 5.52 Å and none at 6.41 Å", "energy_meV_per_magnetic_atom": -9.4}, {"order": "spins opposed in half of the Mn–Mn pairs at 3.92 Å, 3/4 at 5.52 Å and none at 6.41 Å", "energy_meV_per_magnetic_atom": -9.3}, {"order": "parallel spins", "energy_meV_per_magnetic_atom": 0}]}, "structure": {"cell": {"a": 9.008, "b": 6.377, "c": 7.876, "beta": 116.19}, "sites": [["Ca", "4e", 0, 0.4552, 0.25], ["Mn", "4a", 0, 0, 0], ["F", "4e", 0, 0.0946, 0.25], ["F", "8f", 0.0103, 0.2971, 0.9681], ["F", "8f", 0.2253, 0.0161, 0.6167]], "relaxed_in": "r²SCAN+U (U = 1.7 eV on Mn)", "starting_structure": "a measured one from the Crystallography Open Database"}, "ground_state": {"method": "r²SCAN+U", "program": "dft", "energy_above_hull_meV_per_atom": 0}, "notes_on_the_results": {"notes": ["By their coarse meshes of k-points, the list's energies can be several meV off.", "The crystal's relaxation began in space group P2/c with 28 atoms in the primitive cell, and ended within 0.03 Å of the higher symmetry of space group C2/c.", "Spins are opposed in all of the Mn–Mn pairs at 3.94 Å and in half at 5.51 Å. The spins form alternating (1 0 −1) layers, 3.5 Å apart. The pairs that F bridges at over 140° are Mn–F–Mn at 3.94 Å (146°), all opposed.", "This is the lowest state found from 16 collinear starts. The list's distances and energies, per Mn, are from rougher runs with fewer k-points, on the structure relaxed from parallel spins. With the two compared states relaxed and with the full k-points, this state lies 20 meV per Mn below parallel spins. The list leaves out further states, from −9.3 up.", "The electrons with a U may settle in several states, and this is the lowest that a search found in this cell."]}}